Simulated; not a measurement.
{"property": "core-level binding energies and their shifts (XPS)", "surface": "Si(100)-(2×1), with one F on each dimer atom", "species": "AlCl3 (aluminium trichloride), adsorbed whole. Its Al is bonded to 1 F of the surface.", "structure_from": "r²SCAN+rVV10 in our DFT code relaxed it, after a search with a learned potential. It's the lowest structure found in which the adsorbate stays whole, but the search also met a lower product of a reaction. In that functional it lies at -1.04 eV from the clean slab and the free adsorbate.", "series": ["Core levels after adsorption of the methylaluminium chlorides on Si(100)-(2×1), with one F on each dimer atom, changing the number of Cl", "Core levels after adsorption of compounds of Al on Si(100)-(2×1), with one F on each dimer atom, changing the ligands", "Core levels after adsorption of AlCl3 on Si(100), changing how the surface is ended"], "slab": "The slab was cut from the bulk crystal, with 7 atomic layers and an H-capped back. The lowest 2 layers and their H are held. Here its cell has 56 Si, 16 H, 8 F, Al and 3 Cl in all, on 1.18 nm², which makes 0.85 of the added species per nm².", "definition": "A binding energy is the energy that takes one electron out of that atom's core shell, with the other electrons relaxed and the nuclei held, as in the main line of an X-ray photoelectron spectrum (XPS). It counts from the clean face's vacuum level, with the substrate's own lines held where they are on the clean face, as spectra are aligned in practice. A measured spectrum counts from the sample's Fermi level, and so lies several eV lower, so it's the distances between the lines here, the substrate's included, that compare with one. A shift is this line less the other, so that a positive one is a higher binding energy. Its initial-state part is the change in the depth of the shell's Kohn–Sham level without a hole, and its final-state part is the rest, which is negative where the hole is better screened. Satellites, multiplets and vibrations are left out.", "method": "Plane-wave PAW DFT in VASP 6.6.1, in r²SCAN, HSE06 and PBEsol, all on that one structure, with a cutoff of 450 eV, real-space projectors, Gaussian smearing of 0.05 eV, a shifted 2×2 mesh, and the Coulomb kernel cut off across the vacuum. The PAW files are Si_GW, H, F, Al_GW and Cl_GW. Each energy is the difference of two self-consistent total energies, with and without the hole (ΔSCF). The hole is spherical and has no spin, and the rest of the core is frozen. The runs have no spin. The electron leaves the slab. Our own classical correction turns the thin slab, with a hole in every cell, into a thick solid with one hole. It treats the hole as a charge in a layered dielectric (after Komsa and Pasquarello, Phys. Rev. Lett. 110, 095505, 2013), whose permittivity is the slab's own answer to a field in r²SCAN. With a hole the bands' fillings are held, with few or no empty bands, so VASP's warnings of too few bands and of their order are expected. The energy is minimised until a step gains under 3 meV, or for at most 16 steps (twice, if those still gain over 30), in PBEsol from the ground state's orbitals, and then in each other functional from the last one's. That aims at the state which grows out of the ground state, though where the hole pulls an empty level down, electrons can drift into it. HSE06 took one point of that mesh, plus r²SCAN's change from there to the whole mesh. Charges are Bader's, from critic2, and count the hole's own. They're only a rough guide to a shift, since a hole makes its atom's basin swell, and the border between two atoms of one element moves easily. So a species' gain of Bader electrons overstates what the hole draws from the slab, most of all where its atom is bonded to the surface. A bond here is a distance within about 0.4 Å of the sum of two covalent radii.", "scale": "The calculation gives only differences, so each functional is made to match one measured line of each element, which no shift depends on: Al 2p3/2 at 72.7 eV from the Fermi level in aluminium (as given by Preobrajenski et al., 2021), with HSE06 made to match r²SCAN on AlCl3 gas instead; Cl 2p3/2 at 207.39 eV in HCl gas (as given by Beach, 1985); F 1s at 694.31 eV in HF gas (as given by Beach, 1985); Si 2p3/2 at 107.1 eV in SiH4 gas (our estimate from the 107.3 eV that Ozaki et al., 2016 give for Si 2p, which we take for the doublet's centre). ", "known_errors": "Our lab check was on bare and ended faces of Si, Ge, diamond and SiC, small organic molecules on Si and Ge, and bare III–V faces. r²SCAN missed 31 measured shifts between two lines of one element in one sample by 0.12 eV on average, or 25% of their mean size (HSE06 by 0.12 eV and PBEsol by 0.14 eV), and by 0.6 at most, and had the right sign in 24 of the 25 of 0.2 eV or more. It missed 6 distances between lines of unlike elements by 0.17 eV on average, or 0.06% (HSE06 by 0.16 eV and PBEsol by 0.24 eV), and by 0.3 at most. In a change of those from one species or surface to another it missed by 0.23 eV, or 25% of the changes' mean size. That met our own marks. It had no case like this one, with such a species on this sort of substrate, so these values' errors may be larger. The scale of Al is set in a metallic crystal, and carries over to other materials less well. On such scales r²SCAN's binding energies of gases were off from measurements by -0.1 to +0.1 eV for Sn, -1.2 to -0.3 eV for Ti, -1.1 to -0.3 eV for Cr, +0.3 to +0.4 eV for Fe and +0.2 to +0.9 eV for Co (at most 0.3%), and no other element was tested. A distance between such a line and another element's has that error too, and shifts between like compounds should be surer. On the molecules by which we chose the PAW files, r²SCAN's shifts differed on average from those of all-electron PySCF, whose whole core relaxes, by 0.15 eV for Al (6%; 6 molecules; 0.09 eV in the final-state part alone), 0.09 eV for Cl (3%; 7 molecules; 0.03 eV in the final-state part alone), 0.03 eV for F (3%; 8 molecules; 0.01 eV in the final-state part alone) and 0.18 eV for Si (7%; 6 molecules; 0.11 eV in the final-state part alone). In tests on a few insulators and semiconductors, a line moved by 0.03 eV on average and 0.16 at most with the holes twice as far apart, at the same coverage (21 holes, in PBEsol); by 0.03 eV on average and 0.10 at most with a thicker slab (9 holes, in PBEsol); by 0.01 eV on average and 0.08 at most with a finer k-mesh (15 holes, in PBEsol); by 0.03 eV on average and 0.13 at most with a cutoff of 600 eV and exact projectors (9 holes, in r²SCAN). No shift of a surface species from a free molecule was checked against measurements, and such a one also has the error of the face's vacuum level. The lines are for this coverage, and include the field of the species in the other cells. In three PBEsol tests outside metals, a quarter of the coverage moved a line by 0.14 to 0.37 eV, or 14 to 27% of the species' change to the vacuum level. A line also depends on its structure: bonds 0.02 Å shorter moved one molecule's Hf 4f by 0.22 eV.", "substrate": {"about": "Its own lines are of a hole on one atom near the clean slab's middle, which is only 6 Å under its outermost atoms, moved by their initial-state shifts to the mean of that element's atoms there.", "binding_energy_eV": {"Si 2p3/2": {"r²SCAN": 105.54, "HSE06": 105.72, "PBEsol": 105.63}}, "standard_deviation_of_those_atoms'_levels_in_r²SCAN_eV": {"Si": 0.11}, "electronic_permittivity_in_the_slab's_middle_in_r²SCAN": 11.3, "change_of_the_vacuum_level_from_the_clean_face's_in_r²SCAN_eV": 0.16}, "lines": [{"line": "Al 2p3/2", "atom": "Al1", "which_is": "Al in AlCl3, bonded to 3 Cl, and to F of the surface", "atoms_like_it_with_itself": 1, "bond_lengths_ang": {"Cl": [2.07, 2.12, 2.12], "surface F": [1.87]}, "height_over_the_clean_face's_outermost_heavy_atom_ang": 1.0, "binding_energy_eV": {"r²SCAN": 81.4, "HSE06": 81.38, "PBEsol": 81.08}, "shifts": [{"from": "free AlCl3's Al bonded to 3 Cl", "eV": {"r²SCAN": -1.24, "HSE06": -1.26, "PBEsol": -1.33}, "initial-state_part_in_r²SCAN_eV": 0.23, "final-state_part_in_r²SCAN_eV": -1.47}], "in_r²SCAN": {"bader_charge_without_and_with_the_hole_e": [2.41, 2.63], "species'_gain_of_bader_electrons_with_the_hole": 0.17, "correction_for_the_hole's_images_already_included_eV": 3.01}}, {"line": "Cl 2p3/2", "atom": "Cl2", "which_is": "Cl in AlCl3, bonded to Al", "atoms_like_it_with_itself": 1, "bond_lengths_ang": {"Al": [2.07]}, "height_over_the_clean_face's_outermost_heavy_atom_ang": 3.0, "binding_energy_eV": {"r²SCAN": 205.16, "HSE06": 205.16, "PBEsol": 205.15}, "shifts": [{"from": "free AlCl3's Cl bonded to Al", "eV": {"r²SCAN": -1.27, "HSE06": -1.27, "PBEsol": -1.3}, "initial-state_part_in_r²SCAN_eV": -0.16, "final-state_part_in_r²SCAN_eV": -1.11}], "in_r²SCAN": {"bader_charge_without_and_with_the_hole_e": [-0.78, 0.06], "species'_gain_of_bader_electrons_with_the_hole": 0.1, "correction_for_the_hole's_images_already_included_eV": 3.32}}, {"line": "Cl 2p3/2", "atom": "Cl3", "which_is": "Cl in AlCl3, bonded to Al", "atoms_like_it_with_itself": 2, "bond_lengths_ang": {"Al": [2.12]}, "height_over_the_clean_face's_outermost_heavy_atom_ang": 0.1, "binding_energy_eV": {"r²SCAN": 204.95, "HSE06": 204.96, "PBEsol": 204.91}, "shifts": [{"from": "free AlCl3's Cl bonded to Al", "eV": {"r²SCAN": -1.48, "HSE06": -1.47, "PBEsol": -1.53}, "initial-state_part_in_r²SCAN_eV": 0.32, "final-state_part_in_r²SCAN_eV": -1.8}], "in_r²SCAN": {"bader_charge_without_and_with_the_hole_e": [-0.78, 0.0], "species'_gain_of_bader_electrons_with_the_hole": 0.13, "correction_for_the_hole's_images_already_included_eV": 2.81}}, {"line": "F 1s", "atom": "F4", "which_is": "surface F bonded to Si, and to Al of the species", "atoms_like_it_with_itself": 1, "bond_lengths_ang": {"Si": [1.72], "species Al": [1.87]}, "height_over_the_clean_face's_outermost_heavy_atom_ang": 0.1, "binding_energy_eV": {"r²SCAN": 693.48, "HSE06": 693.42, "PBEsol": 693.28}, "in_r²SCAN": {"bader_charge_without_and_with_the_hole_e": [-0.91, -0.12], "correction_for_the_hole's_images_already_included_eV": 2.69}}], "agreement_of_the_functionals": {"shifts_whose_sign_they_agree_on": 3, "shifts_whose_sign_they_disagree_on": 0, "their_mean_span": "0.06 eV, or 4% of the shifts' mean size"}, "clean_face's_top_atoms'_binding_energies_in_r²SCAN_eV": ["F bonded to Si, 0.0 Å deep: 691.65"], "structure": {"about": "In Å, with z along the outward normal. The atoms with lines are numbered, and the rest of the species and the slab's nearest atoms follow.", "cell_ang": [[10.872, 0.0, 0.0], [0.0, 10.872, 0.0], [0.0, 0.0, 24.0]], "atoms": ["Al1 0.00 0.00 0.00", "Cl2 0.34 -0.34 2.01", "Cl3 0.72 1.80 -0.86", "F4 1.15 -1.15 -0.91", "Cl -1.80 -0.72 -0.86", "Si 1.41 -1.41 -2.60", "F -2.28 2.28 -0.87", "F -4.86 -0.75 -0.97", "F 0.75 4.86 -0.97", "F 3.81 1.79 -0.96", "F -1.79 -3.81 -0.96", "Si 3.10 -3.10 -2.55", "F 3.45 -3.45 -1.02", "Si -0.50 -2.25 -3.66", "Si 2.24 0.50 -3.66", "Si -3.30 0.61 -3.64", "Si -0.61 3.30 -3.64"]}, "run_times": ["the ground state of a slab in VASP, in PBEsol and then r²SCAN, with its answer to a field (84 atoms): 542 s on 16 vCPUs (AMD EPYC).", "the ground state of a slab in VASP, in PBEsol and then r²SCAN and then HSE06 (84 atoms): 624 s on 16 vCPUs (AMD EPYC).", "a core hole of a slab in VASP, in PBEsol and then r²SCAN, 4 runs (84 atoms): 265 to 402 s each on 16 vCPUs (AMD EPYC, Intel Xeon).", "a core hole of a slab in VASP, in PBEsol and then r²SCAN and then HSE06, 4 runs (84 atoms): 376 to 500 s each on 16 vCPUs (AMD EPYC, Intel Xeon)."]}